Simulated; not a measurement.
{"material": "amorphous Ca₀.₅Ti₀.₅O₁.₀₉N₀.₂₇ on 4H-SiC", "family": "amorphous insulators on GaN and silicon carbide", "design": {"channel": "4H-SiC", "host": "Ti", "guest": "Ca", "share": 0.5, "nitrogen": 0.2}, "what": "one periodic stack of amorphous Ca₀.₅Ti₀.₅O₁.₀₉N₀.₂₇ and 4H-SiC(0001), with two interfaces", "formula": "Ca22Ti22C120H24N14O57Si120", "method": "Quenched from the melt with the learned potential PET-MAD, and partly relaxed in r²SCAN with the channel's inner planes held. The barriers use this stack's line-up, HSE06 edges for the channel, and dielectric-dependent PBE0 edges for the vibrating glass. The channel is two mirrored halves, whose backs are capped with hydrogen and face each other across a gap.", "check_against_measurements": {"summary": "Barriers for holes were compared with 18 photoemission values from three groups, mostly of simple oxides on GaN. A change of insulator within one group's values was 0.63 eV off, against 1.03 eV for predicting no change, but among the metal oxides alone it was hardly better than predicting no change. Barriers for electrons failed the same check (1.6 eV off, no better than no change), and oxynitrides, the interface's own dipole and the other properties are unchecked.", "properties": {"barrier for holes": {"bar": "missed, with an error in a change of 0.63 eV, where 0.5 was allowed and predicting no change gives 1.03", "least_change_taken_as_resolved": "0.65 eV"}}, "failed": {"barrier for electrons": "an error in a change of 1.63 eV, against a bar of 0.50 and 1.60 for predicting no change"}}, "known_limit": "Against 12 measured cases on GaN and SiC, ten of this method's conduction edges were within about 0.8 eV, as often high as low. MgO's was about 3 eV too low, and that of an oxide of Al and Ti 1.5 eV too high. So a change in the barrier for electrons between insulators was no better than predicting none.", "caveats": ["By our own rule, a cell is partly crystallised if its cations' strongest Bragg peak is over half a perfect crystal's. Glassy ones have 0.15 to 0.4 of it, and some lie between.", "The hybrid's gaps of these glasses can miss those of real films by about 2 eV either way. Silica's is 9.9 eV against a measured 8.9 (Afanas'ev and Stesmans, 2000), and MgO's barriers on GaN are 2.3 eV for holes and 0.1 for electrons, against a measured 1.2 and 2.8 (Supardan and colleagues, 2019)."], "quench_ps": 13.8, "partly_crystallised": false, "strongest_bragg_peak_of_the_cations": 0.257, "barriers_ev": {"electrons": -0.962, "holes": 2.405}, "r2scan_gap_at_one_k_point_ev": 1.14, "largest_force_left_ev_angstrom": 0.519, "structure_from_learned_potential": {"lattice_angstrom": [[9.228, 5.328, 0.0], [-9.228, 5.328, 0.0], [0.0, 0.0, 46.707]], "sites_fractional": [["Si", 0.9973, 0.5013, 0.584], ["Si", 0.1683, 0.8312, 0.5882], ["Si", 0.9997, 0.0025, 0.5875], ["Si", 0.1615, 0.3337, 0.587], ["Si", 0.334, 0.6643, 0.5876], ["Si", 0.3305, 0.1675, 0.5883], ["Si", 0.5097, 0.5072, 0.5872], ["Si", 0.6719, 0.8348, 0.587], ["Si", 0.4985, 0.0012, 0.5879], ["Si", 0.6661, 0.333, 0.586], ["Si", 0.8359, 0.6683, 0.5859], ["Si", 0.8272, 0.1659, 0.5872], ["C", 0.1688, 0.6666, 0.5729], ["C", 0.332, 0.0009, 0.5741], ["C", 0.1662, 0.1686, 0.5735], ["C", 0.3357, 0.499, 0.5741], ["C", 0.5018, 0.8338, 0.5745], ["C", 0.4996, 0.3344, 0.5741], ["C", 0.6713, 0.6705, 0.5725], ["C", 0.8333, 0.0014, 0.5732], ["C", 0.6628, 0.1666, 0.5728], ["C", 0.8301, 0.5003, 0.5719], ["C", 0.0024, 0.8348, 0.5739], ["C", 0.9964, 0.3331, 0.5728], ["Si", 0.1676, 0.6671, 0.5329], ["Si", 0.3329, 0.0002, 0.5336], ["Si", 0.1667, 0.1669, 0.5333], ["Si", 0.3337, 0.4997, 0.5334], ["Si", 0.5004, 0.8336, 0.5336], ["Si", 0.4994, 0.3331, 0.5333], ["Si", 0.6674, 0.6675, 0.5326], ["Si", 0.8332, 0.0001, 0.5331], ["Si", 0.6657, 0.1665, 0.5329], ["Si", 0.8323, 0.4999, 0.5322], ["Si", 0.0007, 0.8338, 0.5334], ["Si", 0.9993, 0.3328, 0.5328], ["C", 0.1667, 0.5, 0.5195], ["C", 0.3333, 0.8333, 0.5195], ["C", 0.1667, 1.0, 0.5195], ["C", 0.3333, 0.3333, 0.5195], ["C", 0.5, 0.6667, 0.5195], ["C", 0.5, 0.1667, 0.5195], ["C", 0.6667, 0.5, 0.5195], ["C", 0.8333, 0.8333, 0.5195], ["C", 0.6667, 1.0, 0.5195], ["C", 0.8333, 0.3333, 0.5195], ["C", 0.0, 0.6667, 0.5195], ["C", 0.0, 0.1667, 0.5195], ["Si", 0.1667, 0.5, 0.4789], ["Si", 0.3333, 0.8333, 0.4789], ["Si", 0.1667, 1.0, 0.4789], ["Si", 0.3333, 0.3333, 0.4789], ["Si", 0.5, 0.6667, 0.4789], ["Si", 0.5, 0.1667, 0.4789], ["Si", 0.6667, 0.5, 0.4789], ["Si", 0.8333, 0.8333, 0.4789], ["Si", 0.6667, 1.0, 0.4789], ["Si", 0.8333, 0.3333, 0.4789], ["Si", 0.0, 0.6667, 0.4789], ["Si", 0.0, 0.1667, 0.4789], ["C", 0.1667, 0.6667, 0.4654], ["C", 0.3333, 0.0, 0.4654], ["C", 0.1667, 0.1667, 0.4654], ["C", 0.3333, 0.5, 0.4654], ["C", 0.5, 0.8333, 0.4654], ["C", 0.5, 0.3333, 0.4654], ["C", 0.6667, 0.6667, 0.4654], ["C", 0.8333, 0.0, 0.4654], ["C", 0.6667, 0.1667, 0.4654], ["C", 0.8333, 0.5, 0.4654], ["C", 0.0, 0.8333, 0.4654], ["C", 0.0, 0.3333, 0.4654], ["Si", 0.1667, 0.6667, 0.425], ["Si", 0.3333, 0.0, 0.425], ["Si", 0.1667, 0.1667, 0.425], ["Si", 0.3333, 0.5, 0.425], ["Si", 0.5, 0.8333, 0.425], ["Si", 0.5, 0.3333, 0.425], ["Si", 0.6667, 0.6667, 0.425], ["Si", 0.8333, 0.0, 0.425], ["Si", 0.6667, 0.1667, 0.425], ["Si", 0.8333, 0.5, 0.425], ["Si", 0.0, 0.8333, 0.425], ["Si", 0.0, 0.3333, 0.425], ["C", 1.0, 0.5, 0.4116], ["C", 0.1667, 0.8333, 0.4116], ["C", 0.0, 0.0, 0.4116], ["C", 0.1667, 0.3333, 0.4116], ["C", 0.3333, 0.6667, 0.4116], ["C", 0.3333, 0.1667, 0.4116], ["C", 0.5, 0.5, 0.4116], ["C", 0.6667, 0.8333, 0.4116], ["C", 0.5, 1.0, 0.4116], ["C", 0.6667, 0.3333, 0.4116], ["C", 0.8333, 0.6667, 0.4116], ["C", 0.8333, 0.1667, 0.4116], ["Si", 1.0, 0.5, 0.3711], ["Si", 0.1667, 0.8333, 0.3711], ["Si", 0.0, 0.0, 0.3711], ["Si", 0.1667, 0.3333, 0.3711], ["Si", 0.3333, 0.6667, 0.3711], ["Si", 0.3333, 0.1667, 0.3711], ["Si", 0.5, 0.5, 0.3711], ["Si", 0.6667, 0.8333, 0.3711], ["Si", 0.5, 1.0, 0.3711], ["Si", 0.6667, 0.3333, 0.3711], ["Si", 0.8333, 0.6667, 0.3711], ["Si", 0.8333, 0.1667, 0.3711], ["C", 0.1667, 0.6667, 0.3576], ["C", 0.3333, 0.0, 0.3576], ["C", 0.1667, 0.1667, 0.3576], ["C", 0.3333, 0.5, 0.3576], ["C", 0.5, 0.8333, 0.3576], ["C", 0.5, 0.3333, 0.3576], ["C", 0.6667, 0.6667, 0.3576], ["C", 0.8333, 0.0, 0.3576], ["C", 0.6667, 0.1667, 0.3576], ["C", 0.8333, 0.5, 0.3576], ["C", 0.0, 0.8333, 0.3576], ["C", 0.0, 0.3333, 0.3576], ["H", 0.1667, 0.6667, 0.3347], ["H", 0.3333, 0.0, 0.3347], ["H", 0.1667, 0.1667, 0.3347], ["H", 0.3333, 0.5, 0.3347], ["H", 0.5, 0.8333, 0.3347], ["H", 0.5, 0.3333, 0.3347], ["H", 0.6667, 0.6667, 0.3347], ["H", 0.8333, 0.0, 0.3347], ["H", 0.6667, 0.1667, 0.3347], ["H", 0.8333, 0.5, 0.3347], ["H", 0.0, 0.8333, 0.3347], ["H", 0.0, 0.3333, 0.3347], ["Si", 0.9969, 0.5057, 0.998], ["Si", 0.1657, 0.8427, 0.9984], ["Si", 0.9963, 0.9997, 0.0003], ["Si", 0.1657, 0.3306, 0.9971], ["Si", 0.3305, 0.6717, 0.9993], ["Si", 0.337, 0.1697, 0.0018], ["Si", 0.4983, 0.5015, 0.0004], ["Si", 0.6643, 0.8375, 0.0008], ["Si", 0.5005, 0.0023, 0.9985], ["Si", 0.6694, 0.337, 0.0001], ["Si", 0.8309, 0.6689, 0.0005], ["Si", 0.8328, 0.1655, 0.0005], ["C", 0.1629, 0.6705, 0.0123], ["C", 0.336, 0.0028, 0.0134], ["C", 0.167, 0.1672, 0.0132], ["C", 0.3305, 0.5009, 0.0121], ["C", 0.4977, 0.8364, 0.0137], ["C", 0.5032, 0.3377, 0.014], ["C", 0.6634, 0.6688, 0.0135], ["C", 0.8319, 0.0012, 0.0146], ["C", 0.6664, 0.1689, 0.0129], ["C", 0.8329, 0.5018, 0.0136], ["C", 0.9978, 0.8347, 0.0138], ["C", 0.0006, 0.3372, 0.0114], ["Si", 0.1655, 0.6672, 0.0531], ["Si", 0.3338, 0.9998, 0.0537], ["Si", 0.1666, 0.1669, 0.0536], ["Si", 0.3325, 0.4999, 0.0532], ["Si", 0.4994, 0.8341, 0.0538], ["Si", 0.5009, 0.3344, 0.0542], ["Si", 0.666, 0.6671, 0.0539], ["Si", 0.8331, 0.0001, 0.0543], ["Si", 0.6663, 0.1668, 0.0536], ["Si", 0.8337, 0.5002, 0.0539], ["Si", 0.9999, 0.8335, 0.0538], ["Si", 0.0007, 0.3346, 0.053], ["C", 0.1667, 0.5, 0.0673], ["C", 0.3333, 0.8333, 0.0673], ["C", 0.1667, 1.0, 0.0673], ["C", 0.3333, 0.3333, 0.0673], ["C", 0.5, 0.6667, 0.0673], ["C", 0.5, 0.1667, 0.0673], ["C", 0.6667, 0.5, 0.0673], ["C", 0.8333, 0.8333, 0.0673], ["C", 0.6667, 1.0, 0.0673], ["C", 0.8333, 0.3333, 0.0673], ["C", 0.0, 0.6667, 0.0673], ["C", 0.0, 0.1667, 0.0673], ["Si", 0.1667, 0.5, 0.1078], ["Si", 0.3333, 0.8333, 0.1078], ["Si", 0.1667, 1.0, 0.1078], ["Si", 0.3333, 0.3333, 0.1078], ["Si", 0.5, 0.6667, 0.1078], ["Si", 0.5, 0.1667, 0.1078], ["Si", 0.6667, 0.5, 0.1078], ["Si", 0.8333, 0.8333, 0.1078], ["Si", 0.6667, 1.0, 0.1078], ["Si", 0.8333, 0.3333, 0.1078], ["Si", 0.0, 0.6667, 0.1078], ["Si", 0.0, 0.1667, 0.1078], ["C", 0.1667, 0.6667, 0.1213], ["C", 0.3333, 0.0, 0.1213], ["C", 0.1667, 0.1667, 0.1213], ["C", 0.3333, 0.5, 0.1213], ["C", 0.5, 0.8333, 0.1213], ["C", 0.5, 0.3333, 0.1213], ["C", 0.6667, 0.6667, 0.1213], ["C", 0.8333, 0.0, 0.1213], ["C", 0.6667, 0.1667, 0.1213], ["C", 0.8333, 0.5, 0.1213], ["C", 0.0, 0.8333, 0.1213], ["C", 0.0, 0.3333, 0.1213], ["Si", 0.1667, 0.6667, 0.1617], ["Si", 0.3333, 0.0, 0.1617], ["Si", 0.1667, 0.1667, 0.1617], ["Si", 0.3333, 0.5, 0.1617], ["Si", 0.5, 0.8333, 0.1617], ["Si", 0.5, 0.3333, 0.1617], ["Si", 0.6667, 0.6667, 0.1617], ["Si", 0.8333, 0.0, 0.1617], ["Si", 0.6667, 0.1667, 0.1617], ["Si", 0.8333, 0.5, 0.1617], ["Si", 0.0, 0.8333, 0.1617], ["Si", 0.0, 0.3333, 0.1617], ["C", 1.0, 0.5, 0.1751], ["C", 0.1667, 0.8333, 0.1751], ["C", 0.0, 0.0, 0.1751], ["C", 0.1667, 0.3333, 0.1751], ["C", 0.3333, 0.6667, 0.1751], ["C", 0.3333, 0.1667, 0.1751], ["C", 0.5, 0.5, 0.1751], ["C", 0.6667, 0.8333, 0.1751], ["C", 0.5, 1.0, 0.1751], ["C", 0.6667, 0.3333, 0.1751], ["C", 0.8333, 0.6667, 0.1751], ["C", 0.8333, 0.1667, 0.1751], ["Si", 1.0, 0.5, 0.2156], ["Si", 0.1667, 0.8333, 0.2156], ["Si", 0.0, 0.0, 0.2156], ["Si", 0.1667, 0.3333, 0.2156], ["Si", 0.3333, 0.6667, 0.2156], ["Si", 0.3333, 0.1667, 0.2156], ["Si", 0.5, 0.5, 0.2156], ["Si", 0.6667, 0.8333, 0.2156], ["Si", 0.5, 1.0, 0.2156], ["Si", 0.6667, 0.3333, 0.2156], ["Si", 0.8333, 0.6667, 0.2156], ["Si", 0.8333, 0.1667, 0.2156], ["C", 0.1667, 0.6667, 0.2291], ["C", 0.3333, 0.0, 0.2291], ["C", 0.1667, 0.1667, 0.2291], ["C", 0.3333, 0.5, 0.2291], ["C", 0.5, 0.8333, 0.2291], ["C", 0.5, 0.3333, 0.2291], ["C", 0.6667, 0.6667, 0.2291], ["C", 0.8333, 0.0, 0.2291], ["C", 0.6667, 0.1667, 0.2291], ["C", 0.8333, 0.5, 0.2291], ["C", 0.0, 0.8333, 0.2291], ["C", 0.0, 0.3333, 0.2291], ["H", 0.1667, 0.6667, 0.252], ["H", 0.3333, 0.0, 0.252], ["H", 0.1667, 0.1667, 0.252], ["H", 0.3333, 0.5, 0.252], ["H", 0.5, 0.8333, 0.252], ["H", 0.5, 0.3333, 0.252], ["H", 0.6667, 0.6667, 0.252], ["H", 0.8333, 0.0, 0.252], ["H", 0.6667, 0.1667, 0.252], ["H", 0.8333, 0.5, 0.252], ["H", 0.0, 0.8333, 0.252], ["H", 0.0, 0.3333, 0.252], ["O", 0.2001, 0.53, 0.9169], ["Ti", 0.404, 0.4248, 0.8253], ["Ca", 0.1293, 0.9597, 0.6518], ["O", 0.1863, 0.9436, 0.8648], ["Ti", 0.4238, 0.6342, 0.7043], ["O", 0.3102, 0.521, 0.8372], ["O", 0.3604, 0.1865, 0.9667], ["O", 0.1689, 0.8204, 0.6228], ["O", 0.6473, 0.2507, 0.7017], ["Ti", 0.2928, 0.9221, 0.7824], ["N", 0.3976, 0.2579, 0.9111], ["O", 0.7294, 0.3405, 0.7911], ["Ti", 0.7671, 0.7469, 0.8209], ["O", 0.981, 0.5106, 0.9617], ["O", 0.3305, 0.1737, 0.6235], ["Ti", 0.0938, 0.3583, 0.8296], ["O", 0.6532, 0.4821, 0.9158], ["N", 0.4769, 0.344, 0.7332], ["Ca", 0.9941, 0.3317, 0.9359], ["O", 0.5571, 0.0766, 0.8379], ["O", 0.3421, 0.0068, 0.6891], ["N", 0.8953, 0.7645, 0.8482], ["O", 0.4343, 0.5528, 0.8895], ["Ca", 0.1694, 0.1153, 0.9379], ["Ca", 0.109, 0.719, 0.8376], ["N", 0.0584, 0.7423, 0.6886], ["N", 0.7391, 0.5544, 0.6719], ["Ti", 0.005, 0.0365, 0.7097], ["Ca", 0.1505, 0.6284, 0.6506], ["Ca", 0.9687, 0.1687, 0.6487], ["O", 0.4445, 0.1145, 0.7816], ["O", 0.0788, 0.3796, 0.868], ["Ca", 0.7189, 0.9174, 0.7475], ["O", 0.6437, 0.8816, 0.9139], ["O", 0.0437, 0.4526, 0.7535], ["Ti", 0.9637, 0.8406, 0.7711], ["O", 0.9863, 0.997, 0.9659], ["Ca", 0.0896, 0.2516, 0.7604], ["O", 0.2748, 0.7159, 0.8699], ["Ti", 0.244, 0.8267, 0.7047], ["O", 0.3305, 0.684, 0.965], ["Ca", 0.1168, 0.0586, 0.8313], ["O", 0.6701, 0.344, 0.9638], ["O", 0.8266, 0.1517, 0.9655], ["Ti", 0.2508, 0.5419, 0.8809], ["Ca", 0.8909, 0.3512, 0.7133], ["O", 0.4977, 0.7167, 0.7391], ["Ti", 0.7098, 0.6939, 0.6491], ["O", 0.8314, 0.6584, 0.6218], ["Ca", 0.2751, 0.6449, 0.7637], ["Ti", 0.0025, 0.8396, 0.8834], ["O", 0.6809, 0.8211, 0.6226], ["Ti", 0.604, 0.1486, 0.8026], ["O", 0.918, 0.4216, 0.6687], ["O", 0.3331, 0.6579, 0.6225], ["O", 0.7854, 0.5354, 0.7265], ["O", 0.2222, 0.2933, 0.8067], ["Ca", 0.3427, 0.385, 0.6451], ["O", 0.8598, 0.8423, 0.6756], ["O", 0.1584, 0.3114, 0.9625], ["O", 0.5189, 0.011, 0.9629], ["Ti", 0.8129, 0.0332, 0.8123], ["Ca", 0.1819, 0.7189, 0.9351], ["O", 0.4436, 0.3215, 0.6794], ["Ca", 0.4602, 0.7959, 0.8385], ["O", 0.1711, 0.1277, 0.7347], ["O", 0.7631, 0.1635, 0.9131], ["O", 0.8105, 0.1602, 0.621], ["O", 0.675, 0.3389, 0.6222], ["Ca", 0.6488, 0.4829, 0.7692], ["N", 0.9048, 0.12, 0.7206], ["Ti", 0.6713, 0.0258, 0.9406], ["O", 0.6646, 0.0342, 0.7854], ["Ca", 0.8291, 0.8376, 0.9369], ["O", 0.1289, 0.9161, 0.7957], ["N", 0.7017, 0.8745, 0.8348], ["N", 0.8196, 0.6586, 0.9644], ["O", 0.6613, 0.8459, 0.9658], ["Ti", 0.5078, 0.3388, 0.9456], ["Ca", 0.8075, 0.0309, 0.8802], ["Ti", 0.827, 0.4773, 0.6437], ["O", 0.9391, 0.2456, 0.7949], ["O", 0.497, 0.0031, 0.6226], ["Ca", 0.4718, 0.6567, 0.9359], ["O", 0.5769, 0.5672, 0.8087], ["Ca", 0.4974, 0.1633, 0.6527], ["O", 0.9778, 0.9831, 0.8999], ["Ti", 0.3121, 0.2829, 0.71], ["O", 0.9794, 0.5117, 0.6184], ["N", 0.4475, 0.327, 0.8519], ["Ti", 0.8796, 0.701, 0.6996], ["Ti", 0.4976, 0.4204, 0.8888], ["O", 0.1475, 0.335, 0.6217], ["O", 0.5391, 0.5281, 0.6219], ["O", 0.4943, 0.4883, 0.9643], ["Ti", 0.6202, 0.4048, 0.7031], ["O", 0.9056, 0.8448, 0.7325], ["N", 0.3278, 0.721, 0.6896], ["Ti", 0.9334, 0.4097, 0.7867], ["O", 0.5496, 0.6655, 0.6741], ["O", 0.9994, 0.0082, 0.6219], ["Ca", 0.5036, 0.8329, 0.648], ["O", 0.9594, 0.1387, 0.8398], ["Ti", 0.8389, 0.5526, 0.9383], ["Ca", 0.4191, 0.1105, 0.8729], ["O", 0.2805, 0.4376, 0.712], ["N", 0.9634, 0.6975, 0.9107], ["O", 0.3142, 0.7915, 0.8029], ["N", 0.0585, 0.504, 0.8148], ["O", 0.136, 0.1518, 0.6806], ["N", 0.2709, 0.8559, 0.7459], ["Ca", 0.4582, 0.1136, 0.7317], ["O", 0.1725, 0.8686, 0.9646], ["O", 0.8561, 0.6695, 0.7869], ["N", 0.8766, 0.9296, 0.7898]]}, "structure_after_r2scan": {"lattice_angstrom": [[9.228, 5.328, 0.0], [-9.228, 5.328, 0.0], [0.0, 0.0, 46.707]], "sites_fractional": [["Si", 0.9959, 0.4983, 0.584], ["Si", 0.1669, 0.8276, 0.588], ["Si", 0.9989, 0.999, 0.5874], ["Si", 0.158, 0.3305, 0.5869], ["Si", 0.3337, 0.6628, 0.5874], ["Si", 0.3287, 0.162, 0.5878], ["Si", 0.5029, 0.5002, 0.5853], ["Si", 0.6702, 0.8316, 0.5866], ["Si", 0.4976, 0.9987, 0.5878], ["Si", 0.6654, 0.33, 0.586], ["Si", 0.8341, 0.6646, 0.5852], ["Si", 0.8256, 0.1625, 0.5873], ["C", 0.1675, 0.6635, 0.5731], ["C", 0.3309, 0.9972, 0.574], ["C", 0.1651, 0.1661, 0.5737], ["C", 0.3324, 0.4961, 0.574], ["C", 0.5011, 0.832, 0.5745], ["C", 0.498, 0.3302, 0.5741], ["C", 0.6678, 0.6657, 0.5725], ["C", 0.8326, 0.9985, 0.5734], ["C", 0.6621, 0.1641, 0.573], ["C", 0.8291, 0.4972, 0.572], ["C", 0.0009, 0.8317, 0.574], ["C", 0.9942, 0.3302, 0.5729], ["Si", 0.1673, 0.6665, 0.5328], ["Si", 0.3326, 0.9994, 0.5334], ["Si", 0.1664, 0.1664, 0.5332], ["Si", 0.3329, 0.499, 0.5331], ["Si", 0.5004, 0.8334, 0.5334], ["Si", 0.4993, 0.3322, 0.533], ["Si", 0.667, 0.6669, 0.5323], ["Si", 0.833, 0.9997, 0.5331], ["Si", 0.6656, 0.166, 0.5329], ["Si", 0.8321, 0.4992, 0.5321], ["Si", 0.0005, 0.8333, 0.5332], ["Si", 0.9988, 0.3322, 0.5327], ["C", 0.1667, 0.5, 0.5195], ["C", 0.3333, 0.8333, 0.5195], ["C", 0.1667, 1.0, 0.5195], ["C", 0.3333, 0.3333, 0.5195], ["C", 0.5, 0.6667, 0.5195], ["C", 0.5, 0.1667, 0.5195], ["C", 0.6667, 0.5, 0.5195], ["C", 0.8333, 0.8333, 0.5195], ["C", 0.6667, 1.0, 0.5195], ["C", 0.8333, 0.3333, 0.5195], ["C", 0.0, 0.6667, 0.5195], ["C", 0.0, 0.1667, 0.5195], ["Si", 0.1667, 0.5, 0.4789], ["Si", 0.3333, 0.8333, 0.4789], ["Si", 0.1667, 1.0, 0.4789], ["Si", 0.3333, 0.3333, 0.4789], ["Si", 0.5, 0.6667, 0.4789], ["Si", 0.5, 0.1667, 0.4789], ["Si", 0.6667, 0.5, 0.4789], ["Si", 0.8333, 0.8333, 0.4789], ["Si", 0.6667, 1.0, 0.4789], ["Si", 0.8333, 0.3333, 0.4789], ["Si", 0.0, 0.6667, 0.4789], ["Si", 0.0, 0.1667, 0.4789], ["C", 0.1667, 0.6667, 0.4654], ["C", 0.3333, 0.0, 0.4654], ["C", 0.1667, 0.1667, 0.4654], ["C", 0.3333, 0.5, 0.4654], ["C", 0.5, 0.8333, 0.4654], ["C", 0.5, 0.3333, 0.4654], ["C", 0.6667, 0.6667, 0.4654], ["C", 0.8333, 0.0, 0.4654], ["C", 0.6667, 0.1667, 0.4654], ["C", 0.8333, 0.5, 0.4654], ["C", 0.0, 0.8333, 0.4654], ["C", 0.0, 0.3333, 0.4654], ["Si", 0.1667, 0.6667, 0.425], ["Si", 0.3333, 0.0, 0.425], ["Si", 0.1667, 0.1667, 0.425], ["Si", 0.3333, 0.5, 0.425], ["Si", 0.5, 0.8333, 0.425], ["Si", 0.5, 0.3333, 0.425], ["Si", 0.6667, 0.6667, 0.425], ["Si", 0.8333, 0.0, 0.425], ["Si", 0.6667, 0.1667, 0.425], ["Si", 0.8333, 0.5, 0.425], ["Si", 0.0, 0.8333, 0.425], ["Si", 0.0, 0.3333, 0.425], ["C", 1.0, 0.5, 0.4116], ["C", 0.1667, 0.8333, 0.4116], ["C", 0.0, 0.0, 0.4116], ["C", 0.1667, 0.3333, 0.4116], ["C", 0.3333, 0.6667, 0.4116], ["C", 0.3333, 0.1667, 0.4116], ["C", 0.5, 0.5, 0.4116], ["C", 0.6667, 0.8333, 0.4116], ["C", 0.5, 1.0, 0.4116], ["C", 0.6667, 0.3333, 0.4116], ["C", 0.8333, 0.6667, 0.4116], ["C", 0.8333, 0.1667, 0.4116], ["Si", 1.0, 0.5, 0.3711], ["Si", 0.1667, 0.8333, 0.3711], ["Si", 0.0, 0.0, 0.3711], ["Si", 0.1667, 0.3333, 0.3711], ["Si", 0.3333, 0.6667, 0.3711], ["Si", 0.3333, 0.1667, 0.3711], ["Si", 0.5, 0.5, 0.3711], ["Si", 0.6667, 0.8333, 0.3711], ["Si", 0.5, 1.0, 0.3711], ["Si", 0.6667, 0.3333, 0.3711], ["Si", 0.8333, 0.6667, 0.3711], ["Si", 0.8333, 0.1667, 0.3711], ["C", 0.1667, 0.6667, 0.3576], ["C", 0.3333, 0.0, 0.3576], ["C", 0.1667, 0.1667, 0.3576], ["C", 0.3333, 0.5, 0.3576], ["C", 0.5, 0.8333, 0.3576], ["C", 0.5, 0.3333, 0.3576], ["C", 0.6667, 0.6667, 0.3576], ["C", 0.8333, 0.0, 0.3576], ["C", 0.6667, 0.1667, 0.3576], ["C", 0.8333, 0.5, 0.3576], ["C", 0.0, 0.8333, 0.3576], ["C", 0.0, 0.3333, 0.3576], ["H", 0.1667, 0.6667, 0.3347], ["H", 0.3333, 0.0, 0.3347], ["H", 0.1667, 0.1667, 0.3347], ["H", 0.3333, 0.5, 0.3347], ["H", 0.5, 0.8333, 0.3347], ["H", 0.5, 0.3333, 0.3347], ["H", 0.6667, 0.6667, 0.3347], ["H", 0.8333, 0.0, 0.3347], ["H", 0.6667, 0.1667, 0.3347], ["H", 0.8333, 0.5, 0.3347], ["H", 0.0, 0.8333, 0.3347], ["H", 0.0, 0.3333, 0.3347], ["Si", 0.9973, 0.5021, 0.9987], ["Si", 0.1668, 0.8423, 0.9986], ["Si", 0.9964, 0.9989, 0.0001], ["Si", 0.1672, 0.33, 0.9976], ["Si", 0.3321, 0.6694, 0.9996], ["Si", 0.3371, 0.1685, 0.0025], ["Si", 0.4986, 0.4995, 0.0007], ["Si", 0.6655, 0.836, 0.001], ["Si", 0.5017, 0.0006, 0.9987], ["Si", 0.6692, 0.3347, 0.0008], ["Si", 0.8319, 0.6668, 0.0008], ["Si", 0.8331, 0.1641, 0.001], ["C", 0.164, 0.6696, 0.0119], ["C", 0.3367, 0.0014, 0.0134], ["C", 0.167, 0.1656, 0.0133], ["C", 0.3317, 0.4999, 0.0124], ["C", 0.4988, 0.8348, 0.0136], ["C", 0.5034, 0.3363, 0.0143], ["C", 0.6645, 0.6673, 0.0133], ["C", 0.8326, 0.0, 0.0146], ["C", 0.6668, 0.1672, 0.0131], ["C", 0.8335, 0.5002, 0.0137], ["C", 0.9985, 0.8339, 0.0136], ["C", 0.001, 0.3353, 0.0117], ["Si", 0.1656, 0.6671, 0.0531], ["Si", 0.334, 0.9995, 0.0538], ["Si", 0.1663, 0.1663, 0.0537], ["Si", 0.3327, 0.4997, 0.0533], ["Si", 0.4996, 0.8339, 0.0538], ["Si", 0.501, 0.3342, 0.0544], ["Si", 0.666, 0.6668, 0.0539], ["Si", 0.8332, 0.9998, 0.0543], ["Si", 0.6663, 0.1664, 0.0538], ["Si", 0.8337, 0.4999, 0.054], ["Si", 0.9999, 0.8334, 0.0538], ["Si", 0.0006, 0.3341, 0.0531], ["C", 0.1667, 0.5, 0.0673], ["C", 0.3333, 0.8333, 0.0673], ["C", 0.1667, 1.0, 0.0673], ["C", 0.3333, 0.3333, 0.0673], ["C", 0.5, 0.6667, 0.0673], ["C", 0.5, 0.1667, 0.0673], ["C", 0.6667, 0.5, 0.0673], ["C", 0.8333, 0.8333, 0.0673], ["C", 0.6667, 1.0, 0.0673], ["C", 0.8333, 0.3333, 0.0673], ["C", 0.0, 0.6667, 0.0673], ["C", 0.0, 0.1667, 0.0673], ["Si", 0.1667, 0.5, 0.1078], ["Si", 0.3333, 0.8333, 0.1078], ["Si", 0.1667, 1.0, 0.1078], ["Si", 0.3333, 0.3333, 0.1078], ["Si", 0.5, 0.6667, 0.1078], ["Si", 0.5, 0.1667, 0.1078], ["Si", 0.6667, 0.5, 0.1078], ["Si", 0.8333, 0.8333, 0.1078], ["Si", 0.6667, 1.0, 0.1078], ["Si", 0.8333, 0.3333, 0.1078], ["Si", 0.0, 0.6667, 0.1078], ["Si", 0.0, 0.1667, 0.1078], ["C", 0.1667, 0.6667, 0.1213], ["C", 0.3333, 0.0, 0.1213], ["C", 0.1667, 0.1667, 0.1213], ["C", 0.3333, 0.5, 0.1213], ["C", 0.5, 0.8333, 0.1213], ["C", 0.5, 0.3333, 0.1213], ["C", 0.6667, 0.6667, 0.1213], ["C", 0.8333, 0.0, 0.1213], ["C", 0.6667, 0.1667, 0.1213], ["C", 0.8333, 0.5, 0.1213], ["C", 0.0, 0.8333, 0.1213], ["C", 0.0, 0.3333, 0.1213], ["Si", 0.1667, 0.6667, 0.1617], ["Si", 0.3333, 0.0, 0.1617], ["Si", 0.1667, 0.1667, 0.1617], ["Si", 0.3333, 0.5, 0.1617], ["Si", 0.5, 0.8333, 0.1617], ["Si", 0.5, 0.3333, 0.1617], ["Si", 0.6667, 0.6667, 0.1617], ["Si", 0.8333, 0.0, 0.1617], ["Si", 0.6667, 0.1667, 0.1617], ["Si", 0.8333, 0.5, 0.1617], ["Si", 0.0, 0.8333, 0.1617], ["Si", 0.0, 0.3333, 0.1617], ["C", 1.0, 0.5, 0.1751], ["C", 0.1667, 0.8333, 0.1751], ["C", 0.0, 0.0, 0.1751], ["C", 0.1667, 0.3333, 0.1751], ["C", 0.3333, 0.6667, 0.1751], ["C", 0.3333, 0.1667, 0.1751], ["C", 0.5, 0.5, 0.1751], ["C", 0.6667, 0.8333, 0.1751], ["C", 0.5, 1.0, 0.1751], ["C", 0.6667, 0.3333, 0.1751], ["C", 0.8333, 0.6667, 0.1751], ["C", 0.8333, 0.1667, 0.1751], ["Si", 1.0, 0.5, 0.2156], ["Si", 0.1667, 0.8333, 0.2156], ["Si", 0.0, 0.0, 0.2156], ["Si", 0.1667, 0.3333, 0.2156], ["Si", 0.3333, 0.6667, 0.2156], ["Si", 0.3333, 0.1667, 0.2156], ["Si", 0.5, 0.5, 0.2156], ["Si", 0.6667, 0.8333, 0.2156], ["Si", 0.5, 1.0, 0.2156], ["Si", 0.6667, 0.3333, 0.2156], ["Si", 0.8333, 0.6667, 0.2156], ["Si", 0.8333, 0.1667, 0.2156], ["C", 0.1667, 0.6667, 0.2291], ["C", 0.3333, 0.0, 0.2291], ["C", 0.1667, 0.1667, 0.2291], ["C", 0.3333, 0.5, 0.2291], ["C", 0.5, 0.8333, 0.2291], ["C", 0.5, 0.3333, 0.2291], ["C", 0.6667, 0.6667, 0.2291], ["C", 0.8333, 0.0, 0.2291], ["C", 0.6667, 0.1667, 0.2291], ["C", 0.8333, 0.5, 0.2291], ["C", 0.0, 0.8333, 0.2291], ["C", 0.0, 0.3333, 0.2291], ["H", 0.1667, 0.6667, 0.252], ["H", 0.3333, 0.0, 0.252], ["H", 0.1667, 0.1667, 0.252], ["H", 0.3333, 0.5, 0.252], ["H", 0.5, 0.8333, 0.252], ["H", 0.5, 0.3333, 0.252], ["H", 0.6667, 0.6667, 0.252], ["H", 0.8333, 0.0, 0.252], ["H", 0.6667, 0.1667, 0.252], ["H", 0.8333, 0.5, 0.252], ["H", 0.0, 0.8333, 0.252], ["H", 0.0, 0.3333, 0.252], ["O", 0.1997, 0.528, 0.9153], ["Ti", 0.4191, 0.4073, 0.8238], ["Ca", 0.1265, 0.9492, 0.6515], ["O", 0.1969, 0.9252, 0.8678], ["Ti", 0.4314, 0.6372, 0.7045], ["O", 0.3303, 0.5039, 0.8377], ["O", 0.3614, 0.183, 0.9674], ["O", 0.1674, 0.8137, 0.6226], ["O", 0.6393, 0.2422, 0.7039], ["Ti", 0.308, 0.9001, 0.7814], ["N", 0.4, 0.2377, 0.9116], ["O", 0.7411, 0.3224, 0.7917], ["Ti", 0.7926, 0.7296, 0.8204], ["O", 0.9804, 0.5028, 0.9621], ["O", 0.3291, 0.1641, 0.6233], ["Ti", 0.1151, 0.3519, 0.8288], ["O", 0.6518, 0.4699, 0.9159], ["N", 0.4851, 0.3563, 0.7338], ["Ca", 0.0001, 0.323, 0.9363], ["O", 0.5653, 0.0583, 0.8363], ["O", 0.3302, 0.9947, 0.6883], ["N", 0.9104, 0.7318, 0.8478], ["O", 0.4317, 0.5269, 0.8916], ["Ca", 0.1741, 0.074, 0.9385], ["Ca", 0.1284, 0.7094, 0.8369], ["N", 0.0559, 0.7243, 0.6856], ["N", 0.7401, 0.5544, 0.6714], ["Ti", 0.0143, 0.0292, 0.7082], ["Ca", 0.1534, 0.6171, 0.6493], ["Ca", 0.9639, 0.1544, 0.6481], ["O", 0.4658, 0.0881, 0.7779], ["O", 0.089, 0.3807, 0.8659], ["Ca", 0.738, 0.8992, 0.7486], ["O", 0.6461, 0.8719, 0.9139], ["O", 0.0334, 0.4238, 0.7521], ["Ti", 0.9996, 0.8306, 0.7713], ["O", 0.9862, 0.9952, 0.9656], ["Ca", 0.0937, 0.2294, 0.7611], ["O", 0.3047, 0.7128, 0.8669], ["Ti", 0.2341, 0.8143, 0.7037], ["O", 0.3328, 0.6779, 0.9652], ["Ca", 0.1522, 0.0586, 0.8331], ["O", 0.6708, 0.3412, 0.9643], ["O", 0.8261, 0.1497, 0.9659], ["Ti", 0.2623, 0.5358, 0.8803], ["Ca", 0.8818, 0.3189, 0.7128], ["O", 0.5071, 0.7234, 0.7384], ["Ti", 0.6721, 0.653, 0.6437], ["O", 0.8223, 0.6484, 0.6211], ["Ca", 0.2659, 0.615, 0.7597], ["Ti", 0.0072, 0.8187, 0.8836], ["O", 0.6759, 0.8108, 0.6225], ["Ti", 0.6214, 0.1258, 0.801], ["O", 0.907, 0.4041, 0.6694], ["O", 0.3387, 0.6578, 0.6223], ["O", 0.786, 0.5406, 0.7262], ["O", 0.2391, 0.2816, 0.8051], ["Ca", 0.3233, 0.3492, 0.6447], ["O", 0.8941, 0.8694, 0.6811], ["O", 0.1633, 0.3147, 0.9632], ["O", 0.521, 0.0071, 0.9628], ["Ti", 0.8443, 0.0189, 0.8134], ["Ca", 0.1787, 0.7057, 0.9374], ["O", 0.447, 0.3241, 0.6801], ["Ca", 0.482, 0.7722, 0.8346], ["O", 0.1954, 0.1285, 0.7334], ["O", 0.7698, 0.1532, 0.913], ["O", 0.8083, 0.1545, 0.6213], ["O", 0.6717, 0.336, 0.6226], ["Ca", 0.6688, 0.4719, 0.7694], ["N", 0.9126, 0.1053, 0.7225], ["Ti", 0.6745, 0.0178, 0.9413], ["O", 0.6924, 0.015, 0.7868], ["Ca", 0.8299, 0.8305, 0.9371], ["O", 0.158, 0.8992, 0.8004], ["N", 0.7302, 0.8597, 0.8354], ["N", 0.821, 0.6524, 0.9644], ["O", 0.664, 0.8435, 0.9659], ["Ti", 0.508, 0.3325, 0.9463], ["Ca", 0.815, 0.0191, 0.8806], ["Ti", 0.8275, 0.4706, 0.644], ["O", 0.9535, 0.2345, 0.7973], ["O", 0.4961, 0.9997, 0.6227], ["Ca", 0.4724, 0.6492, 0.936], ["O", 0.5986, 0.5532, 0.8091], ["Ca", 0.4961, 0.1575, 0.6526], ["O", 0.9766, 0.9593, 0.8994], ["Ti", 0.3186, 0.2952, 0.7107], ["O", 0.9777, 0.5069, 0.6188], ["N", 0.4442, 0.2998, 0.8513], ["Ti", 0.8845, 0.7016, 0.6979], ["Ti", 0.4964, 0.3966, 0.8889], ["O", 0.1421, 0.3314, 0.6218], ["O", 0.5242, 0.5128, 0.6216], ["O", 0.4963, 0.4844, 0.9645], ["Ti", 0.6253, 0.4052, 0.7037], ["O", 0.936, 0.8443, 0.7344], ["N", 0.3303, 0.7186, 0.6898], ["Ti", 0.9453, 0.3946, 0.7869], ["O", 0.5559, 0.6668, 0.6744], ["O", 0.0, 0.0023, 0.6219], ["Ca", 0.5062, 0.833, 0.6478], ["O", 0.9885, 0.1294, 0.841], ["Ti", 0.8373, 0.5409, 0.9396], ["Ca", 0.4337, 0.0858, 0.8737], ["O", 0.2831, 0.4471, 0.7162], ["N", 0.9671, 0.6818, 0.9117], ["O", 0.342, 0.7705, 0.7984], ["N", 0.0893, 0.5009, 0.8116], ["O", 0.1474, 0.1672, 0.6805], ["N", 0.2349, 0.8304, 0.746], ["Ca", 0.43, 0.1093, 0.7304], ["O", 0.1736, 0.8692, 0.9643], ["O", 0.8811, 0.6599, 0.7867], ["N", 0.9168, 0.9249, 0.791]]}, "definitions": "The barrier for holes is the channel's valence edge less the insulator's, and that for electrons is the insulator's conduction edge less the channel's. By our own rule, the glass's valence edge passes over one filled level for every 20 anions, which in oxides usually puts it 0.2 to 0.7 eV under the highest, and with nitrogen can put it further. Its conduction edge passes over up to as many empty levels that are spread over fewer than ten atoms.", "run_times": ["r²SCAN and HSE06 on the channel's crystal (8 atoms): 8 s on 16 vCPUs (Intel Xeon).", "melt, quench and vibrations of the glass with PET-MAD, 6 runs (109 atoms): 1,620 to 3,304 s each on 4 vCPUs (AMD EPYC).", "r²SCAN relaxation of the glass in the DFT code, 6 runs (109 atoms): 229 to 858 s each on 16 vCPUs (Intel Xeon).", "levels of the glass in the DFT code, once with HSE06 and twice with dielectric-dependent PBE0, 6 runs (109 atoms): 409 to 822 s each on 16 vCPUs (Intel Xeon).", "melt and quench of the insulator on the channel with PET-MAD, 10 runs (283 atoms): 1,119 to 1,711 s each on 16 vCPUs (AMD EPYC).", "r²SCAN relaxation of the stack in the DFT code, 10 runs (379 atoms): 227 to 653 s each on 16 vCPUs (Intel Xeon)."]}